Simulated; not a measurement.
{"formula": "Ti6Mn5Pt", "space_group": "Immm", "property": "surface energy and work function", "of": {"face": "(0 1 1)", "terminations": ["Pt, with Ti at 0.46 Å beneath it as cut", "Ti, with Mn at 0.45 Å beneath it as cut"]}, "method": {"name": "r²SCAN on a slab", "program": "dft", "known_error": "In our r²SCAN tests on four faces of Fe and Ni, work functions were 0.25 to 1.0 eV too low, and Fe's mean surface energy matched measurement; other magnets' are untested."}, "notes": ["The slab was started in the crystal's magnetic order, and no other was tried at the face.", "The surface stress is rough: in our test on one face of a metal, it went from 0.8 to 1.9 N/m with the mesh and the thickness.", "The moments are sizes, for each element's outermost atoms, however deep those lie. Each is within a sphere whose radius is about 0.4 of its atom's shortest bond, so a change in that bond at the face changes the value by that alone.", "The cut breaks 26.5 Ti–Mn (2.58 to 2.65 Å), 16.5 Ti–Ti (2.94 to 3.15 Å), 13.2 Ti–Pt (2.67 Å), 9.9 Mn–Pt (3.02 Å) and 6.6 Mn–Mn (3.02 Å) bonds per nm², for the two new faces together.", "The slab's two sides differ, so its energy and stress are their means, and any pair of numbers is in the order of the terminations.", "The slab is bare and stoichiometric. A learned potential (PET-OMat) chose its cut and starting positions, from which r²SCAN relaxed it, with its middle held. A reconstruction may have been missed, and no other thickness was tried.", "The values leave out spin–orbit coupling.", "The remaining notes are on the crystal's structure and ground state.", "r²SCAN can give a metal moments that are too large, or that the real one lacks, and can choose the wrong order."], "caution": "Some of these results are doubtful; see the notes after them.", "values": {"mean_surface_energy_J_per_m2": 2.2, "work_function_eV": [4.01, 3.58], "mean_tensile_surface_stress_averaged_over_directions_N_per_m": 0.3, "outer_atoms_move_out_from_slab_middle_A": [{"Pt": -0.07}, {"Ti": -0.06}], "moment_within_spheres_of_topmost_atoms_μB": [{"Ti": 1.17, "Mn": 3.91}, {"Ti": 1.15, "Mn": 3.79}], "their_moment_within_spheres_in_the_crystal_μB": [{"Ti": 0.6, "Mn": 1.48}, {"Ti": 0.6, "Mn": 1.48}]}, "structure": {"cell": {"a": 4.298, "b": 6.046, "c": 12.695}, "sites": [["Ti", "4g", 0, 0.2391, 0], ["Ti", "8l", 0, 0.2561, 0.3289], ["Mn", "2b", 0, 0.5, 0.5], ["Mn", "4i", 0, 0, 0.1663], ["Mn", "4j", 0.5, 0, 0.3326], ["Pt", "2c", 0.5, 0.5, 0]], "relaxed_in": "r²SCAN", "starting_structure": "a guess, made by putting other elements into another crystal's structure, and relaxing or resizing it with learned potentials", "slab": {"atoms": 24, "thickness_A": 10.9, "surface_cell": {"a": 4.3, "b": 7.35, "gamma": 73.0}}}, "ground_state": {"method": "r²SCAN", "program": "dft", "energy_above_hull_meV_per_atom": 11, "magnetic_order": "ferrimagnetic", "kind_of_order_is_decided_in_this_method": false}, "notes_on_the_results": {"notes": ["Another cut of this face, which the learned potential puts about as low or lower, wasn't calculated to the end or failed a check.", "The remaining notes are on the crystal's structure and ground state.", "The magnetic order is undecided, since the lowest states are too close to rank with confidence."]}, "run_times": {"this_property": ["The learned potential PET-OMat, first guess at the structure, which DFT may not use (12 atoms): 9 s on 4 vCPUs (AMD EPYC).", "The learned potential PET-OMat, screening and relaxations of candidate slabs, 3 runs (at most 96 atoms): from 21 s (1 face) to 2.9 min (14 faces) on 16 vCPUs, summing to 3.9 min.", "r²SCAN relaxation in a fixed cell, 4 runs (spin-polarised, cell with vacuum): from 3.1 min (24 atoms, 54 k-points, 7 steps) to 11 min (48 atoms, 25 k-points, 8 steps) on 16 vCPUs (Intel Xeon), summing to 23 min.", "r²SCAN single point, 8 runs (spin-polarised): from 1.9 min (24 atoms, 104 k-points, cell with vacuum) to 8.0 min (48 atoms, 56 k-points, cell with vacuum) on 16 vCPUs, summing to 33 min.", "Together these used 16 vCPU-hours.", "These runs were for 4 cuts of its faces together."]}}